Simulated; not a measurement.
{"formula": "IrIn3", "space_group": "Pnma", "property": "core-level shift in X-ray photoemission", "of": {"line": "In 3d", "reference": "indium, in space group 139"}, "method": {"name": "r²SCAN without spin–orbit coupling, with a core electron lifted to the Fermi level on one atom in a supercell of 32 atoms, and the valence electrons relaxed (ΔSCF). Our own script subtracts the reference crystal's result", "program": "VASP 6.6.1", "known_error": "In our tests on 43 lines of metals it missed the measured shifts by 0.3 eV on average, and Pd's and Pt's in intermetallics were about 0.6 too high."}, "notes": ["The sites of In are numbered as the structure lists them, and a value without a site is the mean over its atoms.", "A positive shift is a higher binding energy than the reference's. The initial-state part is from the level's depth in the ground state, and the screening part is positive where the hole is screened less well than in the reference. Satellites, vibrations and surfaces are left out.", "The level's depth is from the crystal's own cell, and the screening part from two runs of the supercell with the same settings, with the hole and without. There the hole's atom is a species of its own, and the others may have softer PAW files.", "The reference was calculated at its measured structure."], "structure": {"cell": {"a": 7.494, "b": 8.349, "c": 5.345}, "sites": [["Ir", "4c", 0.1281, 0.25, 0.0624], ["In", "4c", 0.4914, 0.25, 0.918], ["In", "8d", 0.1686, 0.5537, 0.8634]], "relaxed_in": "r²SCAN", "starting_structure": "a calculated one from the Materials Project"}, "values": {"binding_energy_from_the_fermi_level_eV": 443.93, "binding_energy_shift_eV": 0.03, "initial_state_part_eV": -0.05, "screening_part_eV": 0.08, "binding_energy_from_the_fermi_level_by_site_eV": {"In1": 443.92, "In2": 443.93}, "binding_energy_shift_by_site_eV": {"In1": 0.02, "In2": 0.03}, "initial_state_part_by_site_eV": {"In1": -0.04, "In2": -0.06}, "screening_part_by_site_eV": {"In1": 0.06, "In2": 0.09}, "counted_from": "the Fermi level", "reference_counted_from": "the Fermi level"}, "ground_state": {"method": "r²SCAN", "program": "our DFT code", "energy_above_hull_meV_per_atom": 0, "magnetic_order": "none"}, "run_times": {"this_property": ["VASP, r²SCAN ground state with its core levels, 2 runs: 42 s (1 atom, 20×20×20 k-mesh) and 12 min (16 atoms, 280 k-points) on 16 vCPUs (AMD EPYC).", "VASP, r²SCAN ΔSCF core-level binding energy from a ground state and a core-hole run, 3 runs: from 4.8 min to 6.6 min (both of those: 32 atoms, 45 k-points) on 16 vCPUs, summing to 16 min.", "Together these used 7.8 vCPU-hours.", "Its runs, timed or not, include those on its reference."]}}